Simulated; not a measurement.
{"formula": "CaPdP2O7", "space_group": "Imma", "property": "point defect", "of": {"defect": "N on O's site", "site": ["O", "4e", 0, 0.25, 0.6632]}, "method": {"name": "r²SCAN supercell at one k-point, searched from several starting structures in PBEsol, corrected for its size, and set against HSE06's band edges", "program": "VASP 6.6.1, with our DFT code for the band edges and the permittivity, and pydefect 0.10.1 for the correction", "known_error": "Twenty-four acceptors' levels were 0.26 eV from measured ones on average, and mostly too deep; formation energies were 0.5 eV off for Schottky and Frenkel pairs, nearly all in halides, and a like calculation of neutral oxygen vacancies was 0.8 eV off."}, "notes": ["N₂ and O₂ are taken as no richer than at 1000 K and 1 bar, and all else is at 0 K.", "Only the nearest neighbours are listed, so longer bonds may be left out."], "caution": "Some of these results are doubtful; see the notes after them.", "values": {"host_band_gap_eV": 2.37, "stable_charges": [0, -1], "further_charges_may_be_stable": true, "transition_levels": [{"charges": "0/-1", "above_valence_band_eV": null, "below_conduction_band_eV": null}], "formation_energy_with_fermi_level_at_valence_band_top_eV": {"0": null, "-1": 4.54}, "formation_energy_with_fermi_level_in_mid_gap_eV": 3.36, "growth_for_these_energies": {"favours_the_defect": "most", "chemical_potentials_from_elements_at_0_K_eV": {"N": -1.03, "O": -1.32}, "in_equilibrium_with": ["N₂ gas at 1000 K and 1 bar", "elemental Pd", "solid CaP₂O₆"]}}, "structure": {"cell": {"a": 5.873, "b": 12.963, "c": 7.26}, "sites": [["Ca", "4a", 0, 0, 0], ["Pd", "4c", 0.25, 0.25, 0.25], ["P", "8h", 0, 0.1398, 0.5616], ["O", "4e", 0, 0.25, 0.6632], ["O", "8h", 0, 0.0574, 0.7031], ["O", "16j", 0.2192, 0.1374, 0.4434]], "relaxed_in": "r²SCAN", "starting_structure": "a calculated one from the Materials Cloud three-dimensional crystals database, as copied in the data set Massive Atomic Diversity"}, "ground_state": {"method": "r²SCAN", "program": "our DFT code", "energy_above_hull_meV_per_atom": 0, "magnetic_order": "none"}, "notes_on_the_results": {"notes": ["Charges from +1 to −1 were calculated, in a supercell of 110 atoms whose images lie 11.5 Å apart. There, at one mean-value k-point, away from Γ, VASP relaxed ten defect structures with PBEsol, and then, with r²SCAN, the best at each charge that the defect held. A relaxation stops, often at its first step in the second functional, once it is predicted to gain under 4 meV more in the first or 8 meV in the second, and that gain is counted. One that runs out of steps may have up to 50 meV left. The size correction (after Kumagai and Oba) uses a static permittivity of 6.6 to 15.7 by axis. Of three sites it is on the one that is lowest at a charge of −1, by 0.24 and 1.19 eV in PBEsol. Its other charges were started only there, and on another site its levels may differ.", "Aligned by the mean electrostatic potential, HSE06's valence-band top lies 0.99 eV below r²SCAN's, and its conduction-band bottom 0.66 eV above r²SCAN's, whose gap is 0.72 eV with the supercell's settings. Unless it is said below, a deep level stays put while those edges move, so its depth changes by that edge's shift.", "The level (0/−1) isn't settled: at a charge of 0, not every starting structure settled in the search for a distortion that traps its hole. It isn't known whether the defect can turn positive.", "At a charge of −1, it has 2 P at 1.58 Å, where O had 2 P at 1.61 Å.", "These further numbers aren't settled. With a calculated band mass of 0.87 free-electron masses, a hydrogen-like model would bind the hole at a charge of 0 by roughly 0.14 eV.", "These numbers aren't settled, and are only for information. With the Fermi level at the valence-band top, the formation energy came out at 4.40 eV or less at a charge of 0. A bound isn't a run's energy, but that of the next charge with a weakly bound carrier added.", "The remaining notes are on the crystal's structure and ground state.", "In our tests on compounds of Rh, Ir, Pd, Pt or Au with oxygen or a halogen, so narrow a gap in r²SCAN was typically 45 to 65% narrower than HSE06's, which may itself be too wide."]}, "run_times": {"this_property": ["Our DFT code, r²SCAN single point (22 atoms, 32 k-points): 9 s on 4 vCPUs (AMD EPYC).", "Our DFT code, HSE06 single point with band energies (22 atoms, 75 k-points, bands at 2 k-points): 2.6 min on 16 vCPUs (AMD EPYC).", "Our DFT code, r²SCAN single point with band energies (22 atoms, 75 k-points, bands at 4 k-points): 14 s on 4 vCPUs (AMD EPYC).", "Our DFT code, r²SCAN DFPT Γ-point phonons, permittivity and Born charges with their ground state (22 atoms, 135 k-points, further k-points of its own for the field's response): 3.1 min on 16 vCPUs (AMD EPYC).", "pydefect, finite-size charge corrections, 9 runs: 2 to 3 s each on 4 vCPUs, summing to 23 s.", "Its runs, timed or not, include those on the perfect crystal, and any on an element, but not those behind its hull of competing phases."]}}